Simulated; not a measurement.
{"formula": "Cr2HfS4", "space_group": "C2/m", "property": "lattice thermal conductivity", "of": {"temperature_K": 300}, "method": {"name": "the phonons' Boltzmann equation with three-phonon, four-phonon and isotope scattering but none by electrons or spins, and wave-like tunnelling between branches, on forces from r²SCAN", "program": "The DFT code, phono3py 4.13 and FourPhonon 1.3, with our own scripts for the force constants", "known_error": "In our test on six metals, against the lattice's part in published calculations that have the electrons' scattering, three came within 15% and three were about 2 to 4 times too high, and four carbides and nitrides that we checked for their high values were 4 to 9 times too high."}, "notes": ["The crystal is taken as perfectly ordered, and any mixing of its elements on one kind of site, as in a solid solution, would usually lower the conductivity, and greatly if their masses differ widely.", "The conductivity is a mean over directions, for the perfect lattice as it is at 0 K, whether or not that survives to this temperature.", "The force constants were fitted to the forces in 206 randomly displaced supercells, without the long-range forces of Born charges, which need a gap.", "The forces are those of the ferromagnetic state that was calculated, at 0 K. Heat that the spins carry is left out, and so is their scattering of phonons. That scattering would lower the lattice's part, above all where the spins are disordered.", "In r²SCAN the crystal has no gap, or one of under 0.1 eV. Heat that electrons carry, which is most of a good metal's, is left out, and so is their scattering of phonons. In our test, InAs, InSb and black phosphorus, whose calculated gaps are under 0.1 eV, came within 13% of their measured conductivities. Cu, TiC and θ-TaN came within 15% of the lattice's part in published calculations that have that scattering, but W was 4 times as high. Al was about 2 to 3.5 times as high as published even without it. TiN, HfN, TaC and NbC, which were checked for their high values, were 4 to 9 times as high as published lattice parts.", "The strongest bonds set the cubic forces' share, which says little of a loosely held atom.", "The carriers' medians are weighted by the heat that each mode carries, and that of the free path needn't be the product of the other two. These medians follow whichever modes still carry the heat, so more scattering can raise them.", "Branches are counted from the lowest at each wavevector.", "The phonons' mesh has 1,530 wavevectors, and a listed mode's share of the heat is that of all its equivalent wavevectors together. The modes nearest Γ also stand for the longer waves that the mesh misses, so their shares, and those of the lowest frequencies, depend on the mesh.", "Tunnelling between branches is in the conductivity, and is left out of the shares of the heat and of the medians.", "An element's sites are numbered in the order in which the structure lists them.", "The heat capacity and the diffusivity too are the vibrations' alone.", "The supercells' electrons are smeared by 0.2 eV, which weakens any anomaly that comes from the Fermi surface.", "Wavevectors q are in the reciprocal axes of the conventional cell.", "The values leave out spin–orbit coupling.", "The remaining notes are on the crystal's structure and ground state.", "Without a U, r²SCAN can turn an insulating sulfide or selenide with moments into a metal, as r²SCAN did GaV₄S₈ in our tests, though most such metals had no gap in HSE06 either.", "r²SCAN can give a metal moments that are too large, or that the real one lacks, and can choose the wrong order.", "r²SCAN puts the magnetic metals Cr, Fe and Co too low in energy beside many of their compounds, so this crystal's energy above the hull may be too high."], "structure": {"cell": {"a": 13.246, "b": 3.529, "c": 6.223, "beta": 117.54}, "sites": [["Cr", "4i", 0.2631, 0, 0.2794], ["Hf", "2a", 0, 0, 0], ["S", "4i", 0.1292, 0, 0.4519], ["S", "4i", 0.3645, 0, 0.0255]], "relaxed_in": "r²SCAN", "starting_structure": "a guess, made by putting other elements into another crystal's structure, and relaxing or resizing it with learned potentials"}, "values": {"conductivity_W_per_m_K": 3.1, "conductivity_by_axis_W_per_m_K": {"a": 3.0, "b": 3.6, "c": 2.5}, "principal_conductivities_W_per_m_K": [2.4, 3.3, 3.6], "isotopically_pure_conductivity_W_per_m_K": 3.1, "conductivity_in_100_nm_grains_W_per_m_K": 2.1, "conductivity_by_axis_within_one_100_nm_grain_W_per_m_K": {"a": 1.9, "b": 2.8, "c": 1.5}, "frequency_below_which_heat_is_carried_in_100_nm_grains_cm-1": {"50%": 63, "90%": 150}, "percent_of_heat_by_the_lowest_three_branches_in_100_nm_grains": 75, "lattice_thermal_diffusivity_mm2_per_s": 1.5, "isochoric_heat_capacity_MJ_per_m3_K": 2.05, "heat_carriers": {"median_free_path_nm": 28, "median_speed_km_per_s": 2.7, "median_lifetime_ps": 9.0, "percent_of_heat_capacity_that_carries_half_the_heat": 0.66}, "frequency_below_which_heat_is_carried_cm-1": {"50%": 50, "90%": 133}, "percent_of_heat_by_frequency_cm-1": {"0 to 20": 10, "20 to 40": 28, "40 to 60": 22, "60 to 80": 14, "80 to 100": 8, "100 to 120": 3, "120 to 140": 4, "140 to 160": 3, "160 to 180": 1, "over 180": 4}, "percent_of_heat_by_branch": {"1": 23, "2": 34, "3": 27, "4": 5, "5": 3, "6": 2, "7 to 21": 7}, "modes_that_carry_the_most_heat": [{"branch": 3, "at": "q = (1/5, 0, 0)", "equivalent_wavevectors": 2, "frequency_cm-1": 30, "speed_km_per_s": 5.3, "lifetime_ps": 61, "percent_of_heat": 4.3}, {"branch": 2, "at": "q = (1/5, 1/17, 0)", "equivalent_wavevectors": 4, "frequency_cm-1": 25, "speed_km_per_s": 3.3, "lifetime_ps": 59, "percent_of_heat": 2.8}, {"branch": 2, "at": "q = (1/5, 0, −1/9)", "equivalent_wavevectors": 2, "frequency_cm-1": 18, "speed_km_per_s": 2.8, "lifetime_ps": 120, "percent_of_heat": 2.7}, {"branch": 3, "at": "q = (0, 1/17, 0)", "equivalent_wavevectors": 2, "frequency_cm-1": 30, "speed_km_per_s": 5.1, "lifetime_ps": 39, "percent_of_heat": 2.6}, {"branch": 2, "at": "q = (0, 1/17, 1/9)", "equivalent_wavevectors": 4, "frequency_cm-1": 28, "speed_km_per_s": 3.2, "lifetime_ps": 52, "percent_of_heat": 2.5}, {"branch": 1, "at": "q = (1/5, 0, −1/9)", "equivalent_wavevectors": 2, "frequency_cm-1": 17, "speed_km_per_s": 2.7, "lifetime_ps": 110, "percent_of_heat": 2.1}, {"branch": 3, "at": "q = (1/5, 1/17, −1/9)", "equivalent_wavevectors": 4, "frequency_cm-1": 42, "speed_km_per_s": 4.7, "lifetime_ps": 21, "percent_of_heat": 2.1}, {"branch": 3, "at": "q = (0, 0, 1/9)", "equivalent_wavevectors": 2, "frequency_cm-1": 34, "speed_km_per_s": 5.2, "lifetime_ps": 27, "percent_of_heat": 2.0}], "heat_capacity_weighted_anharmonic_linewidth_percent_of_frequency": 2.8, "cubic_forces_at_classical_thermal_displacements_percent_of_harmonic": 20, "four_phonon_percent_of_heat_carrying_phonons_scattering": 5, "tunnelling_percent_of_conductivity": 5}, "ground_state": {"method": "r²SCAN", "program": "dft", "energy_above_hull_meV_per_atom": 63, "magnetic_order": "ferromagnetic"}, "notes_on_the_results": {"notes": ["The direction of the lowest principal value lies 7° from c.", "The conductivity would be 5% higher without four-phonon scattering, and 2% lower in the relaxation-time approximation.", "Our own correction for the longest sound waves, which phono3py's mesh samples poorly, gives 13% of the conductivity.", "The grains' walls are taken to scatter every phonon. The conductivity in grains includes 0.15 W/(m K) of tunnelling, which was calculated again with the walls' scattering added to the modes' widths. The values by axis within one grain include tunnelling.", "Tunnelling isn't calculated again for the mean values without four-phonon scattering and with one isotope of each element, but is held at 0.15 W/(m K).", "By the fitted force constants, the lowest optical mode at Γ is 92 cm⁻¹, moving the atoms mostly along b, with 43% of its kinetic energy on Hf, 34% on Cr and 24% on S (22% on S1); and the lowest mode of the waves that double the cell, at q = (1, 0, 1/2), is 49 cm⁻¹, with 54% of its kinetic energy on Hf, 23% on S (15% on S1) and 23% on Cr. A mode can be low because its atoms are heavy, so these shares needn't show which atom is held most loosely.", "A separate calculation of its harmonic spectrum, by frozen waves, found no imaginary mode at its own wavevectors."]}, "run_times": {"this_property": ["Drawing of randomly displaced supercells: 2 s on 4 vCPUs (AMD EPYC).", "r²SCAN single point, 210 runs (spin-polarised): from 15 s (21 atoms, 36 k-points) to 1.8 min (35 atoms, 42 k-points) on 16 vCPUs, summing to 2.0 h.", "phono3py and FourPhonon, phonon Boltzmann transport with three-phonon scattering and randomly sampled four-phonon processes, after a fit of force constants to given forces (7 atoms, 1,530 three-phonon q-points): 6.0 min on 16 vCPUs (AMD EPYC).", "Together these used 33 vCPU-hours."]}}